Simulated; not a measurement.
{"formula": "BaFeSi4O10", "space_group": "P4/ncc", "property": "vacancy", "of": {"defect": "Si vacancy", "charge": 0}, "method": {"name": "r²SCAN+U (U = 2.5 eV on Fe) supercell, relaxed in a fixed cell", "program": "dft", "known_error": ""}, "notes": ["Only the neutral defect was calculated, though in a crystal with a gap a charged one may cost less.", "The remaining notes are on the crystal's structure and ground state.", "In our tests on oxides, the gap in r²SCAN with a U missed measured ones by 0.5 eV on average, and was about as often too wide as too narrow.", "r²SCAN+U can choose the wrong magnetic order, or give one to a crystal that really has none."], "caution": "Some of these results are doubtful; see the notes after them.", "values": {"formation_energy_with_its_atom_put_in_its_element_eV": null, "element_as": null, "change_of_net_moment_muB": null}, "structure": {"origin_choice": 2, "cell": {"a": 7.553, "c": 16.181}, "sites": [["Ba", "4b", 0.75, 0.25, 0], ["Fe", "4c", 0.25, 0.25, 0.0926], ["Si", "16g", 0.0174, 0.0666, 0.3456], ["O", "8f", 0.529, 0.471, 0.25], ["O", "16g", 0.0035, 0.2204, 0.863], ["O", "16g", 0.0236, 0.1134, 0.0902]], "relaxed_in": "r²SCAN+U (U = 2.5 eV on Fe)", "starting_structure": "a measured one from the Crystallography Open Database"}, "ground_state": {"method": "r²SCAN+U", "program": "dft", "energy_above_hull_meV_per_atom": 0, "magnetic_order": "ferromagnetic", "kind_of_order_is_decided_in_this_method": false}, "notes_on_the_results": {"notes": ["Those differ slightly, which adds to the error of any difference between the runs, and can by itself fail a check.", "Its energy isn't settled. Of the 87 atoms over 5.0 Å away, it moves 10 by more than the 0.5 Å that is allowed. The largest such move is O's 1.15 Å, so the supercell may be too small for it, or the crystal unstable. In a supercell of 128 atoms that repeats every 10.7 Å, the calculation gave 11.04 eV for the vacancy, against Si (space group Fd-3m). The cell's net moment changed by +2.00 μB. A lone vacancy's energy in this crystal may be very different, so nothing here counts as a value. A learned potential (PET-OMat) gave DFT its first guess. Five further starting structures for DFT had a new bond or two between the vacancy's anions, or one anion moved into the empty site. Those gave no clearly lower form.", "The remaining notes are on the crystal's structure and ground state.", "The magnetic order is undecided, since the lowest states are too close to rank with confidence.", "The gap depends on the order: in r²SCAN+U and on the same k-points, another state, with opposed spins and no net moment, has a gap that is 0.17 eV wider."]}, "run_times": {"this_property": ["The learned potential PET-OMat, relaxations of a supercell with a vacancy (127 atoms, 1 defect position): 14 min on 16 vCPUs (AMD EPYC).", "r²SCAN+U relaxation in a fixed cell, 21 runs (4 k-points, spin-polarised): from 4.0 min (128 atoms, 10 steps) to 15 min (127 atoms, 34 steps) on 16 vCPUs (AMD EPYC), summing to 2.9 h.", "r²SCAN+U single point, 4 runs (spin-polarised): from 16 s (64 atoms, 8 k-points) to 2.1 min (127 atoms, 8 k-points) on 16 vCPUs (AMD EPYC), summing to 4.4 min.", "r²SCAN+U relaxation in a fixed cell (127 atoms, 4 k-points, spin-polarised, 42 steps): 2.2 h on 16 vCPUs (AMD EPYC).", "Together these used 87 vCPU-hours.", "Its runs, timed or not, include those on the perfect crystal, but not any shared ones behind its element's energy."]}}